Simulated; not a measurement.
{"reaction": "Hf(SiH3)4 → Hf(SiH3)3 + SiH3", "what": "Loss of SiH3 from tetrakis(silyl)hafnium as a radical, in the gas", "ligands": {"SiH3": "silyl"}, "about": "Each species is calculated as one uncharged molecule in vacuum, in its lowest form found, whatever its form in a real solid, liquid or vapour. Molecules are chosen to fill series, and some have never been made.", "series": ["Loss of SiH3 from M(SiH3)4 as a radical, in the gas", "Loss of X from HfX4 as a radical, in the gas", "Loss of SiH3 from Hf(SiH3)Z3 as a radical, in the gas"], "method": {"program": "The DFT code, in Gaussian basis sets, with all electrons and scalar relativity (X2C).", "structures": "Shapes, conformers and spins were searched with the learned potential OrbMol-v2. The lowest few of each spin were then relaxed in PBE0-D3(BJ), which also gave the harmonic vibrations. That used x2c-TZVPPall on C and H, and the energies' basis on other atoms.", "energies": "Single points on those structures, each with a search for lower electronic states, in x2c-TZVPPall (quadruple zeta from K on) with added diffuse functions, and with no counterpoise correction. Open shells are unrestricted, and so is a singlet where that lowers it. Each species has the spin that is lowest in ωB97M-V, which is the main method. ωB97M(2) is a double hybrid. Its second-order term can fail badly for a partly filled d shell, above all in the first row.", "CCSD(T)": "On restricted Hartree–Fock orbitals, in x2c-TZVPPall, plus MP2's change on going to x2c-QZVPPall with added diffuse functions. Hf to Hg instead have cc-pwCVTZ-PP and cc-pwCVQZ-PP, with core potentials. The valence is correlated, with any shells just under it, and the rest is frozen. It isn't extrapolated to a complete basis.", "thermal_terms": "An ideal gas at 1 bar, of rigid rotors with PBE0-D3(BJ)'s unscaled harmonic vibrations. The entropy of modes under about 100 cm⁻¹ is damped by Grimme's formula. Only one conformer counts, so entropies and free energies of floppy molecules are rough. All the methods share these terms, and the spin–orbit shift.", "charges_and_bond_orders": "Intrinsic charges and spin populations come from the DFT code's own form of intrinsic atomic orbitals, and bond orders are Wiberg–Mayer indices in similar orbitals.", "spin_orbit_coupling": "Its shift is that of self-consistent two-component PBE0, in a triple-zeta basis with spin–orbit core potentials on heavy atoms. A light degenerate radical has its first-order lowering instead, and a free F, Cl or Br atom has its hydride's shift plus that lowering (an atom's from the DFT code's built-in PBE atom)."}, "check_against_measurements": "This reaction counts as unchecked, as the check had too few cases like it. On 30 measured transition metals' bond enthalpies (nearly all to F, Cl or methyl, and none of them to Zr or Hf), ωB97M-V is off by a mean of 18 kJ/mol (4.8%), and passes the marks that were set beforehand.", "check_of_the_search": "Of 139 random reactions that were searched again, with 2.5 times the effort and other random starts, 0 of 263 species and 2 of 32 saddles came out over 4 kJ/mol lower. The largest fall in a barrier was 41 kJ/mol (13%). The reaction enthalpies moved by a mean of 0.1 kJ/mol (0.04%). That leaves out 1 whose repeat hadn't ended.", "products_less_reactants": {"enthalpy_at_298_K_kJ_per_mol": {"ωB97M-V": 248.0, "PBE0-D3(BJ)": 243.9, "r²SCAN-D4": 236.5, "ωB97M(2)": 250.8, "CCSD(T)": 251.7}, "agreement": "The 5 values agree on its sign. They span 15 kJ/mol, or 6% of ωB97M-V's.", "its_parts_kJ_per_mol": {"ωB97M-V electronic energy": 256.2, "spin–orbit shift": -2.4, "PBE0-D3(BJ) zero-point energy": -5.3, "heating to 298 K": -0.4}, "PBE0-D3(BJ)_entropy_at_298_K_J_per_mol_K": 156, "ωB97M-V_Gibbs_energy_at_1_bar_kJ_per_mol": {"298 K": 201, "500 K": 167, "700 K": 134}, "D3(BJ)_dispersion's_part_of_PBE0's_value_kJ_per_mol": 8.1}, "the_broken_bond_in_PBE0-D3(BJ)": {"ligand": "SiH3", "distances_Å": {"Hf–Si": 2.728}, "bond_order": 0.92, "relaxed_force_constant_N_per_m": 112, "ligand's_intrinsic_charge_e": -0.28, "ligand's_Bader_charge_e": -0.44, "electronic_energy_to_part_the_unrelaxed_fragments_kJ_per_mol": 262, "their_relaxation_afterwards_kJ_per_mol": {"the rest": -8, "the ligand": -4}}, "ceilings_on_the_rate": {"method": "A rough ceiling, as no path was searched: the equilibrium constant, times the rate at which the two products would rejoin if every collision of hard spheres 5 Å across did so, and at most kT/h. A barrier to rejoining, a change of spin or the need to line up makes the real rate lower, perhaps by powers of ten. It's the forward rate alone, in the high-pressure limit, so a small molecule at a reactor's pressure can be far slower, and a surface far faster. The rates aren't checked against measurements, and an error of 10 kJ/mol changes one 8-fold at 300 °C. The methods share their entropies, whose error can be tenfold too, and isn't in the spread.", "200 °C": {"log10_of_the_rate_per_s": {"ωB97M-V": -9.1, "PBE0-D3(BJ)": -8.7, "r²SCAN-D4": -7.8, "ωB97M(2)": -9.4, "CCSD(T)": -9.5}, "spread_across_methods_in_powers_of_ten": 1.7, "in_ωB97M-V": {"set_by": "the products' parting", "ΔH_kJ_per_mol": 246, "log10_of_the_prefactor_of_exp(−ΔH/RT)_per_s": 18.0}}, "300 °C": {"log10_of_the_rate_per_s": {"ωB97M-V": -4.3, "PBE0-D3(BJ)": -3.9, "r²SCAN-D4": -3.3, "ωB97M(2)": -4.6, "CCSD(T)": -4.6}, "spread_across_methods_in_powers_of_ten": 1.4, "in_ωB97M-V": {"set_by": "the products' parting", "ΔH_kJ_per_mol": 244, "log10_of_the_prefactor_of_exp(−ΔH/RT)_per_s": 17.9}}, "400 °C": {"log10_of_the_rate_per_s": {"ωB97M-V": -1.0, "PBE0-D3(BJ)": -0.6, "r²SCAN-D4": -0.1, "ωB97M(2)": -1.2, "CCSD(T)": -1.2}, "spread_across_methods_in_powers_of_ten": 1.2, "in_ωB97M-V": {"set_by": "the products' parting", "ΔH_kJ_per_mol": 242, "log10_of_the_prefactor_of_exp(−ΔH/RT)_per_s": 17.9}}}, "species": [{"species": "Hf(SiH3)4", "name": "tetrakis(silyl)hafnium", "formula": "H12HfSi4", "spin": "singlet", "starts_relaxed": {"by the learned potential": 16, "by DFT, until clearly higher": 1}, "in_PBE0-D3(BJ)": {"bonds_to_the_centre": [{"ligand": "SiH3", "count": 4, "distances_Å": {"Hf–Si": 2.728}, "bond_order": 0.92, "relaxed_force_constant_N_per_m": 112, "ligand's_intrinsic_charge_e": -0.28}], "angles_degrees": {"Si–Hf–Si": [109, 110]}, "centre's_charge_e": {"intrinsic": 1.14, "Bader": 1.74}, "dipole_moment_D": 0.01, "highest_filled_level_eV": -7.34, "orbital_gap_eV": 4.25, "zero_point_energy_kJ_per_mol": 241.9, "entropy_at_298_K_J_per_mol_K": 517, "strongest_harmonic_infrared_bands_[cm⁻¹,km/mol]": [[266, 123], [818, 983], [923, 210], [2159, 152], [2174, 570]], "atoms_Å": "Hf 0.000 0.000 0.000; Si 0.579 -0.091 -2.664; H 1.468 -1.244 -3.003; H -0.654 -0.232 -3.497; H 1.277 1.148 -3.125; Si -2.097 -1.662 0.529; H -2.135 -2.070 1.967; H -2.031 -2.918 -0.279; H -3.410 -1.016 0.225; Si -0.663 2.551 0.703; H -1.523 2.586 1.925; H -1.419 3.250 -0.381; H 0.545 3.380 0.996; Si 2.178 -0.803 1.432; H 2.156 -0.270 2.828; H 2.257 -2.293 1.535; H 3.457 -0.342 0.809"}}, {"species": "Hf(SiH3)3", "name": "tris(silyl)hafnium", "formula": "H9HfSi3", "spin": "doublet", "⟨S²⟩_in_ωB97M-V": 0.752, "starts_relaxed": {"by the learned potential": 16, "by DFT, until clearly higher": 1}, "in_PBE0-D3(BJ)": {"bonds_to_the_centre": [{"ligand": "SiH3", "count": 3, "distances_Å": {"Hf–Si": 2.741}, "bond_order": 0.9, "relaxed_force_constant_N_per_m": 102, "ligand's_intrinsic_charge_e": -0.32}], "angles_degrees": {"Si–Hf–Si": [117]}, "centre's_charge_e": {"intrinsic": 0.95, "Bader": 1.4}, "centre's_intrinsic_spin_population": 1.05, "dipole_moment_D": 1.43, "highest_filled_level_eV": -5.79, "orbital_gap_eV": 3.09, "zero_point_energy_kJ_per_mol": 181.3, "entropy_at_298_K_J_per_mol_K": 457, "strongest_harmonic_infrared_bands_[cm⁻¹,km/mol]": [[255, 67], [819, 801], [925, 152], [2152, 239], [2170, 388]], "atoms_Å": "Hf 0.000 0.000 0.000; Si -1.688 -1.854 -1.108; H -1.215 -3.250 -0.859; H -1.831 -1.715 -2.592; H -3.067 -1.753 -0.541; Si -1.156 1.991 1.486; H -1.142 3.323 0.803; H -0.464 2.184 2.798; H -2.588 1.689 1.789; Si 2.444 -0.912 0.839; H 3.572 -0.478 -0.045; H 2.491 -2.406 0.877; H 2.776 -0.430 2.214"}}, {"species": "SiH3", "name": "silyl radical", "formula": "H3Si", "smiles": "[SiH3]", "spin": "doublet", "⟨S²⟩_in_ωB97M-V": 0.751}], "run_times": ["search over shapes, conformers and spins, with the learned potential OrbMol-v2, 3 runs (4 to 17 atoms): 11 to 42 s each on 4 vCPUs (AMD EPYC).", "PBE0-D3(BJ) relaxations and vibrations, in the DFT code, 2 runs (13 to 17 atoms): 594 to 671 s each on 8 vCPUs (AMD EPYC).", "single points in four functionals, with PBE0's charges and bond orders, in the DFT code, 2 runs (13 to 17 atoms): 268 to 279 s each on 8 vCPUs (AMD EPYC).", "PBE0-D3(BJ) relaxations and vibrations, in the DFT code (4 atoms): 9 s on 4 vCPUs (AMD EPYC).", "single points in four functionals, with PBE0's charges and bond orders, in the DFT code (4 atoms): 11 s on 4 vCPUs (AMD EPYC).", "PBE0 single points without and with spin–orbit coupling, in the DFT code (17 atoms): 28 s on 8 vCPUs (AMD EPYC).", "CCSD(T) in a triple-zeta basis, and MP2 in a quadruple-zeta one, in the DFT code, 2 runs (13 to 17 atoms): 292 to 1,119 s each on 16 vCPUs (AMD EPYC).", "PBE0 single points without and with spin–orbit coupling, in the DFT code, 2 runs (4 to 13 atoms): 4 to 117 s each on 4 vCPUs (AMD EPYC).", "CCSD(T) in a triple-zeta basis, and MP2 in a quadruple-zeta one, in the DFT code (4 atoms): 4 s on 4 vCPUs (AMD EPYC).", "PBE0-D3(BJ) single points of the two unrelaxed fragments, in the DFT code (13 atoms): 38 s on 4 vCPUs (AMD EPYC)."]}